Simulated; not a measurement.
{"film": "amorphous In–Ga oxide (In:Ga = 2:1)", "defect": "one added H", "method": "Plane-wave PAW DFT in VASP 6.6.1, with the potentials In_d, Ga_d_GW, Zn, O and H, at 450 eV, in a periodic amorphous cell of about 72 metal atoms, made self-consistent at the one k-point (¼, ¼, ¼). Each run begins with a rough one in PBEsol, which in a charged cell gives a BRMIX warning, as it starts from neutral atoms. Every run is a single point at a structure that r²SCAN relaxed in our DFT code, in a cell that a learned potential had quenched. A defect's structure is a minimum from a search about one site. It needn't be the lowest there, nor its charge the stable one. The cell has one defect for about 100 O, and a uniform background cancels any charge. Its O are matched to the perfect film's by the least movement, which also names any vacant site, and a distance from the defect is from the nearest of that site and its H. r²SCAN and LAK are meta-GGAs, and HSE06 is a screened hybrid. A shift is a core electron's binding energy, as XPS sees it, less its element's mean in the perfect cell. An initial-state shift has no hole, and is that of the depth of r²SCAN's 1s level, for the metals too. A shift with the hole comes from the cost in total energy of taking an electron from one atom's O 1s, In 3d, Ga 2p or Zn 2p shell and out of the cell, while the valence electrons relax, without spin, and the atoms and the other core electrons are held. That cost less the 1s level's depth is set against its mean over eight O, or two atoms of that metal, drawn at random from the perfect cell, and the difference is added to the initial-state shift. A defect's cell is aligned with the perfect one on the levels of the half of the atoms that lie furthest from the defect. The atoms described are any hydroxyl's O, the nearest metal to any H on metal and, where electrons are trapped, the nearby metal or pair of metals whose spheres gain most s electrons in r²SCAN. Beside an H, those must also match the metals that hold the electrons in our DFT code. If that leaves no O or no metal, the most changed one is added, which is that within 4 Å whose 1s level the defect moves most, up or down. In, Ga and Zn count as bonded to O within 2.65, 2.35 and 2.5 Å, and to H within 2.45, 2.2 and 2.25, and H to O within 1.3.", "film's_making": "The film is modelled by 8 cubic, periodic and stoichiometric cells of 180 atoms, with no surface and no hydrogen of their own. A learned potential cooled each from a melt, at 10 K/ps from 1,900 to 700 K, at no pressure. r²SCAN relaxed the cells to zero pressure, though a cube keeps a shear stress of about 1 GPa, and aged them: it put a vacancy (neutral, and +2) or a proton at each O, or a hydride beside each metal atom, relaxed, undid that and relaxed again, and kept any form that was over 0.04 eV lower with no O–O or metal–metal bond. A wider search can still find lower ones. A sputtered or ALD film isn't made so, and its structure may differ.", "known_errors": "An initial-state shift can have the wrong sign beside a defect: in our first 450 or so defects, r²SCAN's hole added 0.4 to 1.0 eV at a hydroxyl, and took 0.3 to 1.0 eV from a metal with trapped electrons, 0.2 ± 0.1 from a hydride's metal and 0.1 ± 0.2 from an O beside a vacancy. Beside a charged defect that was alone, with no free carriers, the shifts would be roughly 0.2 eV higher for each positive charge and lower for each negative one, which can be 100% of them, and that isn't added. The few drawn atoms leave the zero of the shifts with a hole unsure by about 0.04 eV, or 8% of a shift of 0.5 eV. In five defects' cells, a cutoff of 600 eV or four k-points moved r²SCAN's shifts by at most 0.01 eV, or 2% of their mean size. Between gases, such shifts were within about 5% of those of PySCF with all electrons, though each metal had only two or three gases. No larger cell was tried, and no second code has repeated a film.", "lab_check": "Against hydroxyls' measured O 1s shifts in eight crystalline hydroxides and oxyhydroxides, r²SCAN's were 14% (0.16 eV) off on average, mostly too small, which passes our bar of 25%. LAK's and HSE06's were 12% off. In amorphous InGaZnO₄, ZnGa₂O₄ and ZnAl₂O₄, seven separations of O 1s from a metal's line, less the same in that metal's own oxide, were 92% (0.23 eV) off in r²SCAN, which misses that bar, though the sources themselves scatter by 0.1 to 0.3 eV. The shifts of metal–metal bonds in GaSe and InSe had the right sign and were 33% too small, but are too few for a test. No shift at a vacancy or a hydride was checked.", "series": "XPS shifts: added H atoms in amorphous In–Ga oxide (In:Ga = 2:1)", "cell": {"name": "cell 1, site 134", "atoms_with_no_defect": "In48 Ga24 O108", "side_Å": 13.25, "film's_density_g/cm³": 6.44}, "charge": "−1", "hydrogen_is": "a hydroxyl", "atoms_within_4_Å_of_the_defect_or_described_below,_by_their_numbers_in_this_cell,_xyz_in_Å": "H 180: 0.00 0.00 0.00; O 92: 0.90 0.06 -0.44; O 132: -1.38 0.19 0.98; Ga 58: 0.58 1.52 -1.72; In 12: 1.55 0.45 1.75; Ga 55: -2.36 0.33 -0.52; O 171: -1.25 1.22 -1.90; O 134: -0.54 -2.51 0.39; In 47: 0.88 -2.23 -1.19; Ga 65: -1.33 -1.51 1.80; O 144: 0.58 -1.28 2.42; O 175: -0.15 -1.48 -2.95; O 117: -2.67 -1.13 -1.59; In 4: -0.71 1.57 2.94; O 73: 2.73 2.09 0.98; O 95: 1.61 0.88 -3.12; O 108: 1.05 3.26 -1.47; O 130: 2.19 -3.08 0.15; In 44: -2.24 -3.11 -0.71; In 43: -1.88 -0.20 -3.51", "about_this_form": ["This form is a minimum in r²SCAN, but not in HSE06. Relaxing it in HSE06 in our DFT code led to another structure, with a move of 0.5 Å. All values here, HSE06's included, are at r²SCAN's structure.", "Its H is bonded as at charge +1, and metals nearby trap the two further electrons. Except in Ga-rich films with no In, such forms nearly always lie over their site's form at +1 in HSE06, even with the Fermi level at the conduction edge."], "atoms": [{"line": "O 1s of atom 92", "is": "a hydroxyl's O", "neighbours_(and_how_many_O_each_metal_has)": "Ga at 1.97 Å (4 O), In at 2.32 Å (4 O), In at 2.41 Å (6 O); H at 1.006 Å", "from_the_defect_Å": 1.01, "in_the_perfect_film": "Ga at 1.91 Å (4 O), In at 2.07 Å (4 O), In at 2.19 Å (6 O)", "moved_from_there_Å": 0.57, "initial-state_shift_in_r²SCAN_eV": 1.57, "of_which_the_change_from_the_perfect_film_eV": 0.9, "shift_with_the_hole_eV": {"r²SCAN": 2.01, "LAK": 2.15, "HSE06": 2.01}}, {"line": "In 3d of atom 4", "is": "a metal with a share of the trapped electrons", "neighbours": "O at 2.12, 2.18, 2.34 and 2.49 Å; nearest metal In at 2.79 Å", "from_the_defect_Å": 3.41, "in_the_perfect_film": "O at 2.12, 2.12, 2.13, 2.17 and 2.25 Å; nearest metal In at 3.25 Å", "moved_from_there_Å": 0.18, "s_electrons_gained_in_r²SCAN": 0.22, "initial-state_shift_in_r²SCAN_eV": 0.41, "of_which_the_change_from_the_perfect_film_eV": -0.23, "shift_with_the_hole_eV": {"r²SCAN": -0.18, "LAK": -0.19, "HSE06": -0.2}}, {"line": "In 3d of atom 12", "is": "a metal with a share of the trapped electrons", "neighbours": "O at 2.10, 2.14, 2.16 and 2.32 Å; nearest metal In at 2.79 Å", "from_the_defect_Å": 2.38, "in_the_perfect_film": "O at 2.04, 2.06, 2.07 and 2.07 Å; nearest metal In at 3.33 Å", "moved_from_there_Å": 0.64, "s_electrons_gained_in_r²SCAN": 0.06, "initial-state_shift_in_r²SCAN_eV": 0.38, "of_which_the_change_from_the_perfect_film_eV": 0.09, "shift_with_the_hole_eV": {"r²SCAN": -0.09, "LAK": -0.15, "HSE06": -0.1}}], "other_atoms_within_4_Å": {"columns": "the atom (and its neighbours), its distance from the defect in Å, its initial-state shift in r²SCAN, and the change in that from the perfect film, in eV", "rows": ["O 132 (InGa2) 1.70 0.19 -0.35", "Ga 58 (4 O) 2.37 0.57 0.26", "Ga 55 (4 O) 2.44 -0.01 -0.09", "O 171 (In2Ga2) 2.58 0.50 0.01", "O 134 (In3Ga) 2.59 -0.22 -0.09", "In 47 (6 O) 2.67 0.72 0.22", "Ga 65 (5 O) 2.70 -0.18 -0.11", "O 144 (In2Ga) 2.80 -0.53 -0.29", "O 175 (In3Ga) 3.30 0.43 0.10", "O 117 (In2Ga) 3.31 -0.32 0.04", "O 73 (In2Ga) 3.58 -0.34 -0.85", "O 95 (InGa2) 3.62 0.45 0.16", "O 108 (In2Ga) 3.73 0.11 0.03", "O 130 (In3) 3.78 0.10 -0.02", "In 44 (6 O) 3.90 -0.15 0.11", "In 43 (6 O) 3.98 -0.06 -0.03"]}, "initial-state_shifts_in_r²SCAN_of_the_cell's_107_O_other_than_a_hydroxyl's": {"mean_change_from_the_perfect_film_of_the_10_within_4_Å_eV": -0.13, "greatest_eV": {"here": 1.08, "at_the_same_sites_in_the_perfect_film": 1.0}, "number_over_+0.8_eV": {"here": 3, "at_the_same_sites_in_the_perfect_film": 2}}, "rough_addition_to_the_shifts_beside_the_defect_if_it_were_alone,_with_no_background_or_free_carriers,_as_a_point_charge_in_the_film's_calculated_static_permittivity_eV": -0.17, "mean_seconds_for_one_hole_on_16_vCPUs,_with_the_last_two_starting_from_r²SCAN's_orbitals": {"the start in PBEsol": 328, "r²SCAN": 508, "LAK": 619, "HSE06": 3032}, "run_times": ["r²SCAN ground state, with core levels and field gradients, in VASP, 2 runs (180 to 181 atoms): 748 to 1,201 s each on 16 vCPUs (AMD EPYC, Intel Xeon).", "single points with a core hole in r²SCAN, then LAK, then HSE06, in VASP, 3 runs (181 atoms): 3,932 to 5,158 s each on 16 vCPUs (AMD EPYC, Intel Xeon).", "LAK ground state, with core levels and field gradients, in VASP (181 atoms): 1,130 s on 16 vCPUs (AMD EPYC).", "HSE06 ground state, with core levels and field gradients, in VASP (181 atoms): 3,367 s on 16 vCPUs (Intel Xeon)."]}